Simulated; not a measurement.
{"step": "N• + H₂ → N–H + H", "site": "a dangling bond on N, backed by three Ga", "place": "1.0 Å into the Al₀.₂₅Ga₀.₇₅N from interface 2, the N face, (000-1), of Al₀.₂₅Ga₀.₇₅N under SiO₂", "stack": "SiO₂ on the polar faces of Al₀.₂₅Ga₀.₇₅N", "series": ["the step X• + H₂ → X–H + H (X is the site's own atom), at the dangling bonds in a stack of SiO₂ on the polar faces of Al₀.₂₅Ga₀.₇₅N"], "model": "The clean cell has 266 atoms and is 11.5 × 11.5 Å in the plane. It repeats 12 Å of Al₀.₂₅Ga₀.₇₅N and 13 Å of amorphous SiO₂, with no vacuum. In the plane the Al₀.₂₅Ga₀.₇₅N has r²SCAN's lattice constant of GaN (a = 3.184 Å). About a quarter of each plane's cations are Al, at random, but its band edges are an ordered alloy's. The film is one small, fully bonded network of about 2.3 g/cm³, which stands in for the glass. Interface 1 has nine Ga–O and three Al–O bonds to the film. Interface 2 has seven N–Si and four N–Ga bonds to the film, with four Ga atoms in the film beside it. Both faces' bonding was chosen by counting electrons, to fill every bond and to offset the crystal's polarisation. The cell has one threefold Al atom and three threefold O atoms. The cell began with the bonds of a model of SiO₂ on the polar faces of GaN. That is one of 48 networks that were annealed by switching bonds under a model of springs, with six H atoms on chosen sorts of site. The learned potential PET-MAD relaxed the lowest, and r²SCAN chose among eight for a low energy, a clean gap, a small field in the channel and a usual density. The cell was aged until 47 anneals and pushes with PET-MAD proposed nothing that r²SCAN put 0.01 eV lower. r²SCAN then relaxed its atoms and its period. A real interface has many local structures, and this is only one.", "method": "Plane-wave PAW DFT in our DFT code, with waves that fade out about a cutoff of 510 eV and end at 561, the one k-point (¼, ¼, ¼) and 0.01 eV of Gaussian smearing. A model of springs sketched routes for this step, with its possible partners and the sides from which they meet. PET-MAD and another learned potential followed those, and proposed 3 routes. The meta-GGA r²SCAN took a single point at each one's top, and relaxed the ends of each, with all atoms free in a fixed lattice. It ran a climbing-image nudged elastic band of five inner images on 1 of them. The screened hybrid HSE06 then relaxed that route's ends and band again. The values in the double range-separated hybrid HISS and the long-range corrected hybrid LC-ωPBE are single points on HSE06's structures. The values in r²SCAN+rVV10 and the GGA RPBE are single points on r²SCAN's structures. The periodic images of each stage's fitted dipole are removed by this study's own model of layered dielectrics. Every functional's start, top and end were solved with a search for lower electronic states. This is one step at one site of one model, and another mechanism can be lower. The energies have no vibrations, tunnelling or temperature.", "known_errors": "Against 10 measured activation energies of H₂'s reaction with dangling bonds and of the H's loss, with zero-point terms, HSE06 was 0.35 eV off on average (16% of their size). That missed our marks, but beat predicting no change between like cases. The others' mean misses were: HISS 0.36 eV (17%), r²SCAN 0.39 eV (18%). At the Si and Ge of a channel, its barriers counted from H₂ in the gas were on average 0.33 eV too low (21%), and its energies to free an H atom 0.48 eV too high (18%). Some of the measured barriers count from H₂ dissolved in the oxide, which could move that first error by 0.1 eV (6%) either way. Those are all in Si, SiGe, SiC or SiO₂, and no other material's, passivant's or step's energy was checked. In 162 cases drawn at random, a wider search from another seed found a top over 0.1 eV lower in r²SCAN for 11, by up to 1.05 eV (65% of its barrier). In 124 cases, VASP's r²SCAN barrier on the same structures differed by 0.01 eV on average (0.9%). A site alone was relaxed once from the clean stack's structure, with no search for lower forms. ", "conventions": "The reaction energy is the end's less the start's. Each is this route's own local minimum, with the reactants or the products side by side, and their lowest form can lie well under it. Atoms keep their numbers in the clean stack, but for added ones and the site's own H, which follow those, and z runs across the layers. Each near atom is given in one periodic image, so a bond may cross the cell's edge. An IAO charge is an atom's charge in our DFT code's intrinsic atomic orbitals.", "bonds_in_HSE06": {"broken": ["H267–H268"], "formed": ["N4–H267"]}, "barrier_eV": {"HSE06": 0.39, "HISS": 0.54, "LC-ωPBE": 0.49, "r²SCAN": 0.37, "r²SCAN+rVV10": 0.37, "RPBE": 0.28}, "reverse_barrier_eV": {"HSE06": 0.98, "HISS": 1.12, "LC-ωPBE": 1.17, "r²SCAN": 0.87, "r²SCAN+rVV10": 0.87, "RPBE": 0.69}, "reaction_energy_eV": {"HSE06": -0.59, "HISS": -0.58, "LC-ωPBE": -0.68, "r²SCAN": -0.49, "r²SCAN+rVV10": -0.51, "RPBE": -0.41}, "eV over the neutral dangling bond alone and H₂ in the gas": {"start": {"HSE06": 0.79, "HISS": 0.75, "LC-ωPBE": 0.8, "r²SCAN": 0.71, "r²SCAN+rVV10": 0.6, "RPBE": 1.08}, "top": {"HSE06": 1.18, "HISS": 1.29, "LC-ωPBE": 1.29, "r²SCAN": 1.08, "r²SCAN+rVV10": 0.97, "RPBE": 1.36}, "end": {"HSE06": 0.2, "HISS": 0.18, "LC-ωPBE": 0.12, "r²SCAN": 0.22, "r²SCAN+rVV10": 0.1, "RPBE": 0.67}}, "eV over the neutral passivated site alone and a free H atom": {"start": {"HSE06": 0.9, "HISS": 0.9, "LC-ωPBE": 1.01, "r²SCAN": 0.61, "r²SCAN+rVV10": 0.54, "RPBE": 0.84}, "top": {"HSE06": 1.29, "HISS": 1.44, "LC-ωPBE": 1.5, "r²SCAN": 0.98, "r²SCAN+rVV10": 0.91, "RPBE": 1.12}, "end": {"HSE06": 0.31, "HISS": 0.33, "LC-ωPBE": 0.33, "r²SCAN": 0.11, "r²SCAN+rVV10": 0.03, "RPBE": 0.43}}, "reaction_energy_between_the_separated_parts_eV": {"HSE06": -0.11, "HISS": -0.15, "LC-ωPBE": -0.21, "r²SCAN": 0.1, "r²SCAN+rVV10": 0.06, "RPBE": 0.24}, "agreement_of_the_functionals": {"spread_of_the_barrier": "0.26 eV, or 67% of HSE06's barrier", "all_give_the_reaction_energy_one_sign": true}, "paths": {"HSE06": {"distance_along_it_angstrom": [0.0, 0.55, 0.99, 1.54, 1.98, 2.44, 2.84], "uncorrected_energy_eV": [0.0, 0.04, 0.16, 0.39, -0.31, -0.56, -0.59], "lengths_angstrom": {"N4–H267": [2.4, 2.14, 1.92, 1.45, 1.03, 1.02, 1.02], "H267–H268": [0.74, 0.75, 0.75, 0.83, 1.38, 1.86, 2.2]}}, "r²SCAN": {"distance_along_it_angstrom": [0.0, 0.48, 0.96, 1.5, 1.88, 2.41, 2.8], "uncorrected_energy_eV": [0.0, 0.03, 0.17, 0.37, -0.16, -0.46, -0.49], "lengths_angstrom": {"N4–H267": [2.39, 2.15, 1.9, 1.45, 1.05, 1.02, 1.02], "H267–H268": [0.74, 0.74, 0.75, 0.84, 1.3, 1.86, 2.19]}}}, "hydrogen's_vibrations_in_r²SCAN": {"moving_atoms_with_all_others_held": ["H267", "H268"], "harmonic_modes_per_cm": {"start": [340, 505, 568, 683, 812, 4367], "top": ["828i", 526, 786, 900, 1131, 2408], "end": [302, 538, 617, 948, 1055, 3297], "H₂ in the gas": [4437]}, "zero_point_energy_to_add_eV": {"barrier": {"H": -0.094, "D": -0.067}, "top_over_H₂_in_the_gas": {"H": 0.08, "D": 0.06}, "reverse_barrier": {"H": -0.062, "D": -0.044}, "reaction_energy": {"H": -0.032, "D": -0.023}}}, "rates": {"about": "Estimates as (kT/h) exp(−barrier/kT), with any zero-point term above, and with no entropy or tunnelling. They are for atoms that already lie as at that end, so the supply of a reactant isn't in them. A barrier under 0.15 eV has none, nor has a path with no top between its ends, or an end that is held or that lies over a dip. The isotope ratio is from the harmonic partition functions of the modes above. An error of 0.1 eV is a factor of 18 at 125 °C, and of 6 at 400 °C.", "forward at 125 °C": {"log10_per_second": {"HSE06": 9.2, "HISS": 7.3, "LC-ωPBE": 7.9, "r²SCAN": 9.4, "r²SCAN+rVV10": 9.4, "RPBE": 10.6}, "spread_in_decades": 3.3, "rate_over_that_with_D_for_every_moving_H": 3.1}, "forward at 400 °C": {"log10_per_second": {"HSE06": 10.9, "HISS": 9.8, "LC-ωPBE": 10.2, "r²SCAN": 11.1, "r²SCAN+rVV10": 11.1, "RPBE": 11.8}, "spread_in_decades": 2.0, "rate_over_that_with_D_for_every_moving_H": 2.3}, "reverse at 125 °C": {"log10_per_second": {"HSE06": 1.3, "HISS": -0.5, "LC-ωPBE": -1.1, "r²SCAN": 2.7, "r²SCAN+rVV10": 2.7, "RPBE": 5.0}, "spread_in_decades": 6.1, "rate_over_that_with_D_for_every_moving_H": 2.2}, "reverse at 400 °C": {"log10_per_second": {"HSE06": 6.3, "HISS": 5.2, "LC-ωPBE": 4.9, "r²SCAN": 7.1, "r²SCAN+rVV10": 7.1, "RPBE": 8.4}, "spread_in_decades": 3.5, "rate_over_that_with_D_for_every_moving_H": 1.8}}, "electrons_in_HSE06": {"gap of Al₀.₂₅Ga₀.₇₅N, eV": 3.72, "start": {"iao_charges": {"H267": -0.05, "H268": 0.09, "N4": -0.58}, "hirshfeld_spins": {"N4": 0.74}, "localised orbitals over the valence edge of Al₀.₂₅Ga₀.₇₅N": [{"eV": 2.55, "spin": "down", "filling": 0.0, "largest_shares": {"N4": 0.66}}]}, "top": {"iao_charges": {"H267": 0.1, "H268": 0.06, "N4": -0.68}, "hirshfeld_spins": {"N4": 0.51, "H268": 0.18}, "localised orbitals over the valence edge of Al₀.₂₅Ga₀.₇₅N": [{"eV": -0.1, "spin": "up", "filling": 1.0, "largest_shares": {"N4": 0.12, "O170": 0.09, "H268": 0.07, "N32": 0.04}}, {"eV": 2.59, "spin": "down", "filling": 0.0, "largest_shares": {"N4": 0.43, "H268": 0.21, "H267": 0.09}}]}, "end": {"iao_charges": {"H267": 0.31, "H268": 0.02, "N4": -0.83}, "hirshfeld_spins": {"H268": 0.59}, "localised orbitals over the valence edge of Al₀.₂₅Ga₀.₇₅N": [{"eV": 0.5, "spin": "up", "filling": 1.0, "largest_shares": {"H268": 0.48, "O162": 0.17, "O170": 0.08}}, {"eV": 4.81, "spin": "down", "filling": 0.0, "largest_shares": {"H268": 0.26, "Ga142": 0.04}}]}}, "ends_in_HSE06": {"start": [{"atom": "H267", "bonds_angstrom": {"H268": 0.743}}, {"atom": "H268", "bonds_angstrom": {"H267": 0.743}}, {"atom": "N4", "bonds_angstrom": {"Ga17": 1.905, "Ga20": 1.909, "Ga18": 1.916}, "bond_angles_degrees": [114.8, 116.9, 121.8]}], "end": [{"atom": "H267", "bonds_angstrom": {"N4": 1.019}}, {"atom": "H268", "bonds_angstrom": {}}, {"atom": "N4", "bonds_angstrom": {"H267": 1.019, "Ga18": 1.916, "Ga20": 1.917, "Ga17": 1.918}, "bond_angles_degrees": [100.5, 104.0, 106.3, 112.2, 114.4, 117.3]}]}, "near_atoms_in_HSE06_angstrom": {"start": {"H268": [-0.8, 0.15, -0.49], "H267": [-0.38, -0.2, 0.01], "O170": [1.3, 1.57, -0.92], "N4": [0.87, -0.75, 2.0], "H175": [-2.24, -0.08, 0.77], "Si209": [0.12, 2.36, -0.24], "O213": [0.07, -2.3, -0.23], "O162": [-1.33, 2.09, -0.81], "Si186": [1.12, -1.63, -1.36], "Ga18": [-0.48, 0.58, 2.29], "O171": [2.24, -0.79, -0.54], "O244": [0.16, -0.94, -2.44], "N5": [0.05, 2.31, 1.57], "N2": [-2.25, -0.02, 1.79], "Ga169": [2.88, 0.97, -0.31], "O167": [-2.53, -1.9, -0.49], "Si205": [-1.4, -2.88, 0.05], "Ga17": [0.5, -2.61, 2.18], "Ga20": [2.67, -0.24, 2.36], "N33": [-0.44, 0.6, 4.24], "N32": [0.48, -2.56, 4.18], "Ga49": [0.88, -0.75, 4.82], "N35": [2.67, -0.2, 4.29]}, "top, those over 0.1 Å from the start": {"H268": [0.0, 0.0, 0.0], "H267": [0.42, -0.35, 0.62], "O162": [-1.32, 1.9, -0.69], "Ga18": [-0.49, 0.6, 2.39], "O171": [2.32, -0.83, -0.66]}, "end, those over 0.1 Å from the start": {"H268": [-0.67, 0.08, -0.35], "H267": [1.0, -0.7, 0.85], "N4": [0.9, -0.73, 1.86], "O171": [2.28, -0.82, -0.63]}}, "run_times": ["r²SCAN relaxation in our DFT code (266 atoms): 43 s on 16 vCPUs (AMD EPYC).", "r²SCAN single point with a search for lower states in our DFT code, 5 runs (265 to 267 atoms): 146 to 494 s each on 16 vCPUs (AMD EPYC, AMD EPYC 9755, Intel Xeon 6975P-C).", "sketches of the reaction's routes from a model of springs: 3 s on 2 vCPUs (Intel Xeon).", "searches for saddles and their ends with a learned potential, and not DFT (267 atoms): 26 s on one shared H100.", "r²SCAN single point in our DFT code, 3 runs (267 atoms): 82 to 197 s each on 16 vCPUs (AMD EPYC, Intel Xeon).", "r²SCAN relaxation of a reaction's end in our DFT code, 7 runs (265 to 267 atoms): 162 to 1,048 s each on 16 vCPUs (AMD EPYC, Intel Xeon).", "search of the reaction's routes with the learned potential PET-MAD (267 atoms): 900 s on 16 vCPUs (AMD EPYC).", "r²SCAN elastic band in our DFT code (267 atoms): 6,599 s on 32 vCPUs (Intel Xeon).", "HSE06 relaxation in our DFT code (266 atoms): 25 s on one H100.", "HSE06 single point with a search for lower states in our DFT code (266 atoms): 35 s on one H200.", "HSE06 relaxation of a reaction's end in our DFT code, 2 runs (267 atoms): 596 to 959 s each on 32 vCPUs (Intel Xeon).", "HSE06 elastic band in our DFT code (267 atoms): 11,892 s on 32 vCPUs (AMD EPYC 9755).", "HSE06 single point with a search for lower states in our DFT code, 4 runs (265 to 267 atoms): 39 to 44 s each on one H100.", "HSE06 relaxation of a reaction's end in our DFT code (265 atoms): 30 s on one H100.", "HISS single point with a search for lower states in our DFT code, 5 runs (265 to 267 atoms): 52 to 75 s each on one H100.", "RPBE single point with a search for lower states in our DFT code, 5 runs (265 to 267 atoms): 142 to 707 s each on 16 vCPUs (AMD EPYC, Intel Xeon, Intel Xeon 6975P-C).", "r²SCAN+rVV10 single point with a search for lower states in our DFT code, 5 runs (265 to 267 atoms): 160 to 276 s each on 16 vCPUs (AMD EPYC).", "LC-ωPBE single point with a search for lower states in our DFT code, 4 runs (265 to 267 atoms): 75 to 92 s each on one H100.", "LC-ωPBE single point with a search for lower states in our DFT code (266 atoms): 67 s on one H200.", "r²SCAN displacements of hydrogen in our DFT code, 3 runs (267 atoms): 1,203 to 1,604 s each on 16 vCPUs (Intel Xeon 6975P-C, Intel Xeon Platinum 8375C, Intel Xeon Platinum 8488C)."]}